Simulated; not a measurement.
{"formula": "Ba2NiBr6", "space_group": "P2_1/c", "property": "relaxed structure and formation energy", "method": {"name": "r²SCAN+U+rVV10 (U = 2.4 eV on Ni)", "program": "dft", "known_error": "On oxides and halides with a U in our tests, it missed measured formation enthalpies by 0.03 eV per atom and volumes by 2% on average. Its competing phases and elements may have used any of our builds. Put on one zero, their energies agreed within 0.13 meV per atom in nine of ten, but about one magnetic run in fifty ended in another state."}, "notes": ["A learned potential took the relaxation's first steps, and DFT finished it. No distortion of lower symmetry was looked for, except any that an order of spins or orbitals brings, so the crystal may be unstable against one.", "The hull is built from a list of measured and predicted phases of these elements, in the same method. Most of those were relaxed by a learned potential and then loosely by DFT, which in a few left the potential's cell as it was.", "The energies of the metals with a U, and of O₂, F₂ and Cl₂, each have a shift that is fitted to measured formation enthalpies.", "A label such as Br1 counts that element's sites, in the structure's order.", "The formation energy is relative to bcc Ba, Ni's fitted energy and solid Br₂.", "Our list of phases has no other structure of this formula, so none was compared.", "In our tests on five chlorides and bromides, the gap in r²SCAN with a U was up to 1.5 eV too narrow.", "r²SCAN+U+rVV10 can choose the wrong magnetic order, or give one to a crystal that really has none."], "structure": {"cell": {"a": 6.919, "b": 7.962, "c": 12.122, "beta": 123.86}, "sites": [["Ba", "4e", 0.2839, 0.0967, 0.744], ["Ni", "2a", 0, 0, 0], ["Br", "4e", 0.1679, 0.0101, 0.2472], ["Br", "4e", 0.2138, 0.7109, 0.0407], ["Br", "4e", 0.3493, 0.1713, 0.0396]], "relaxed_in": "r²SCAN+U+rVV10 (U = 2.4 eV on Ni)", "before_relaxation": {"source": "a calculated one from the Alexandria database", "space_group": "P2_1/c", "cell": {"a": 7.109, "b": 8.147, "c": 12.322, "beta": 124.22}, "sites": [["Ba", "4e", 0.2811, 0.1008, 0.7444], ["Ni", "2a", 0, 0, 0], ["Br", "4e", 0.1569, 0.0133, 0.2427], ["Br", "4e", 0.2109, 0.7143, 0.0446], ["Br", "4e", 0.3453, 0.164, 0.0424]]}}, "values": {"formation_energy_eV_per_atom": -1.91, "energy_above_hull_meV_per_atom": 16, "band_gap_eV": 2.81, "gap_is_direct": false, "least_direct_gap_eV": 2.84, "density_g_per_cm3": 4.87, "volume_Å3_per_atom": 30.81, "magnetic_order": "antiferromagnetic", "kind_of_order_is_decided_in_this_method": true, "net_moment_μB_per_formula_unit": 0.0, "dimensions_of_bonding": 3, "is_polar": false, "nearest_neighbours_Å": {"Ni–Br": 2.54, "Ba–Br": 3.23}, "neighbours": {"Ba": "9 Br (8 at 3.23 to 3.40 and 1 at 3.83 Å)", "Ni": "6 Br (2 at 2.54, 2 at 2.58 and 2 at 2.63 Å) [NiBr₆ octahedron, angles 87 to 93°]", "Br1": "1 Ni at 2.54 Å and 3 Ba (1 at 3.24, 1 at 3.30 and 1 at 3.83 Å)", "Br2": "1 Ni at 2.63 Å and 3 Ba (1 at 3.31, 1 at 3.34 and 1 at 3.37 Å)", "Br3": "1 Ni at 2.58 Å and 3 Ba (1 at 3.23, 1 at 3.32 and 1 at 3.40 Å)"}, "lowest_mixture_of_other_formulas": [{"formula": "BaBr2", "space_group": "Pnma", "share_of_atoms": 0.667, "formation_energy_eV_per_atom": -2.556, "structure_is_from": "the Materials Project"}, {"formula": "NiBr2", "space_group": "R-3m", "share_of_atoms": 0.333, "formation_energy_eV_per_atom": -0.666, "structure_is_from": "the Materials Project"}], "energy_above_that_mixture_meV_per_atom": 16}, "notes_on_the_results": {"notes": ["Through its 9 Br, Ba shares faces with 2 Ba and 2 Ni, edges with 2 Ba and 1 Ni, and corners with 8 Ba and 1 Ni. Through its 6 Br, Ni shares faces with 4 Ba, edges with 2 Ba, and corners with 2 Ba.", "Occupations of the d shells' natural orbitals, out of 1 for each spin, with U = 2.4 eV on Ni: Ni, majority 1.00 × 5 and minority 1.00 × 3, 0.21, 0.18.", "The band gap is indirect, from the zone-boundary point k = (0, 0.5, 0.5) to the zone-boundary point k = (0.5, 0.5, 0). The least direct gap lies at the zone-boundary point k = (0.5, 0.5, −0.5). Here k is in the reciprocal axes of the conventional cell."]}, "run_times": {"relaxation_and_ground_state": ["The learned potential PET-OMat, first guess at the structure, which DFT may not use (18 atoms): 11 s on 4 vCPUs (AMD EPYC).", "r²SCAN+U+rVV10 single point, 11 runs (spin-polarised): from 9 s (18 atoms, 18 k-points, light settings) to 47 s (18 atoms, 72 k-points) on 16 vCPUs (Intel Xeon), summing to 3.2 min.", "r²SCAN+U+rVV10 single point, 2 runs (18 atoms, 12 k-points, light settings): 14 s and 22 s (spin-polarised) on 4 vCPUs (Intel Xeon).", "r²SCAN+U+rVV10 relaxation (18 atoms, 24 k-points, spin-polarised, 5 steps): 36 s on 16 vCPUs (Intel Xeon).", "r²SCAN+U+rVV10 single point with band energies, 2 runs (18 atoms, 72 k-points, spin-polarised): 57 s (bands at 52 k-points) and 60 s (bands at 80 k-points) on 16 vCPUs (Intel Xeon).", "Together these used 96 vCPU-minutes."]}}